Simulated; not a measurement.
{"formula": "CsAcSnSe3", "space_group": "P2_1/m", "property": "relaxed structure and formation energy", "method": {"name": "r²SCAN+rVV10", "program": "dft", "known_error": "On compounds with a large volume per atom in our tests, it missed measured formation enthalpies by 0.06 eV per atom and volumes by 1.7% on average."}, "notes": ["A learned potential took the relaxation's first steps, and DFT finished it. No distortion of lower symmetry was looked for, except any that an order of spins or orbitals brings, so the crystal may be unstable against one.", "The values with spin–orbit coupling rest on a further run, with no atom moved. All the others leave it out.", "The hull is built from a list of measured and predicted phases of these elements, in the same method. Most of those were relaxed by a learned potential and then loosely by DFT, which in a few left the potential's cell as it was.", "A label such as Se1 counts that element's sites, in the structure's order.", "The formation energy is relative to bcc Cs, fcc Ac, grey Sn and trigonal Se.", "Our list of phases has no other structure of this formula, so none was compared.", "Actinium has no stable isotope, so this crystal is radioactive.", "The gap in r²SCAN+rVV10 is typically 20 to 30% too narrow, by our tests."], "values": {"formation_energy_eV_per_atom": -1.519, "energy_above_hull_meV_per_atom": 42, "cohesive_energy_eV_per_atom": 4.22, "band_gap_eV": 1.21, "gap_is_direct": false, "least_direct_gap_eV": 1.3, "density_g_per_cm3": 5.12, "volume_Å3_per_atom": 38.67, "magnetic_order": "none", "formation_energy_with_spin_orbit_eV_per_atom": -1.515, "band_gap_with_spin_orbit_eV": 1.18, "least_direct_gap_with_spin_orbit_eV": 1.26, "dimensions_of_bonding": 3, "is_polar": false, "nearest_neighbours_Å": {"Sn–Se": 2.64, "Ac–Se": 3.06, "Cs–Se": 3.62}, "neighbours": {"Cs": "7 Se at 3.62 to 4.04 Å and 1 Sn at 3.76 Å", "Ac": "6 Se (1 at 3.06, 2 at 3.07 and 3 at 3.14 Å) [AcSe₆ octahedron, angles 83 to 103°]", "Sn": "3 Se (1 at 2.64 and 2 at 2.81 Å) and 2 Sn at 3.27 Å [SnSe₃, with angles of 100 and 103°]", "Se1": "1 Sn at 2.64 Å, 2 Ac at 3.14 Å and 2 Cs at 3.76 Å", "Se2": "3 Ac (1 at 3.06 and 2 at 3.07 Å) and 2 Cs at 3.62 Å", "Se3": "2 Sn at 2.81 Å (103° apart), 1 Ac at 3.14 Å and 3 Cs (1 at 3.74 and 2 at 4.04 Å)"}, "lowest_mixture_of_other_formulas": [{"formula": "CsAcSe2", "space_group": "R-3m", "share_of_atoms": 0.667, "formation_energy_eV_per_atom": -2.103, "structure_is_from": "Alexandria"}, {"formula": "SnSe", "space_group": "Pnma", "share_of_atoms": 0.333, "formation_energy_eV_per_atom": -0.478, "structure_is_from": "the Materials Project"}], "energy_above_that_mixture_meV_per_atom": 42}, "structure": {"cell": {"a": 9.237, "b": 4.385, "c": 11.969, "beta": 106.84}, "sites": [["Cs", "2e", 0.2528, 0.25, 0.2874], ["Ac", "2e", 0.6565, 0.25, 0.1519], ["Sn", "2e", 0.1304, 0.25, 0.5605], ["Se", "2e", 0.0911, 0.25, 0.77], ["Se", "2e", 0.5858, 0.25, 0.8856], ["Se", "2e", 0.673, 0.25, 0.418]], "relaxed_in": "r²SCAN+rVV10", "before_relaxation": {"source": "a calculated one from the Alexandria database", "space_group": "P2_1/m", "cell": {"a": 9.401, "b": 4.45, "c": 12.207, "beta": 107.06}, "sites": [["Cs", "2e", 0.2494, 0.25, 0.2816], ["Ac", "2e", 0.6542, 0.25, 0.1505], ["Sn", "2e", 0.1324, 0.25, 0.5655], ["Se", "2e", 0.0972, 0.25, 0.7748], ["Se", "2e", 0.583, 0.25, 0.8873], ["Se", "2e", 0.6737, 0.25, 0.4126]]}}, "notes_on_the_results": {"notes": ["Through its 6 Se, Ac shares edges with 4 Ac and 2 Sn. Through its 3 Se, Sn shares edges with 2 Ac, and corners with 2 Sn (Sn–Se–Sn 103°). That count leaves out Cs.", "No moments survive from a start with parallel spins.", "The band gap is indirect, from a point near k = (0.05, 0.12, −0.05) to Γ. At their nearest, the two edges' k-points lie 0.17 Å⁻¹ apart. The least direct gap lies at Γ. Here k is in the reciprocal axes of the conventional cell."]}, "run_times": {"relaxation_and_ground_state": ["The learned potential PET-MAD, first guess at the structure, which DFT may not use (12 atoms): 10 s on 4 vCPUs (AMD EPYC).", "r²SCAN+rVV10 single point, 2 runs (12 atoms): 40 s (18 k-points) and 81 s (24 k-points, spin-polarised) on 4 vCPUs (Intel Xeon).", "r²SCAN+rVV10 relaxation, 2 runs (12 atoms): 57 s (96 k-points, 2 steps) and 1.8 min (24 k-points, 13 steps) on 16 vCPUs.", "r²SCAN+rVV10 single point with band energies, 2 runs (12 atoms, 24 k-points): 27 s (bands at 20 k-points) and 28 s (bands at 73 k-points) on 16 vCPUs (Intel Xeon).", "r²SCAN+rVV10 single point with band energies (12 atoms, 24 k-points, bands at 15 k-points): 42 s on 4 vCPUs (Intel Xeon).", "r²SCAN+rVV10+SOC single point with band energies (12 atoms, 18 k-points, bands at 14 k-points): 72 s on 16 vCPUs (AMD EPYC).", "Together these used 89 vCPU-minutes."]}}